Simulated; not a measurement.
{"formula": "Zn(HF)2(AsF6)2", "space_group": "P-1", "property": "relaxed structure and formation energy", "method": {"name": "r²SCAN+rVV10", "program": "dft", "known_error": "On molecular and organic crystals with hydrogen in our tests, none with a Hubbard U, it put 14 formation energies 0.1 eV per atom below their measured enthalpies, and made volumes 5% too small, on average. Its competing phases and elements may have used any of our builds. Put on one zero, their energies agreed within 0.13 meV per atom in nine of ten, but about one magnetic run in fifty ended in another state."}, "notes": ["The hull is built from a list of measured and predicted phases of these elements, in the same method. Most of those were relaxed by a learned potential and then loosely by DFT, which in a few left the potential's cell as it was.", "A label such as F1 counts that element's sites, in the structure's order.", "Our list of phases has no other structure of this formula, so none was compared.", "The gap of a halide in r²SCAN+rVV10 is typically 25 to 35% too narrow, by our tests."], "structure": {"cell": {"a": 4.603, "b": 6.621, "c": 7.446, "alpha": 88.03, "beta": 86.88, "gamma": 77.85}, "sites": [["Zn", "1a", 0, 0, 0], ["As", "2i", 0.4049, 0.2722, 0.2766], ["H", "2i", 0.0256, 0.3546, 0.8371], ["F", "2i", 0.1562, 0.3052, 0.4541], ["F", "2i", 0.126, 0.211, 0.8317], ["F", "2i", 0.1394, 0.4253, 0.137], ["F", "2i", 0.2608, 0.0581, 0.2038], ["F", "2i", 0.355, 0.7734, 0.9266], ["F", "2i", 0.327, 0.8904, 0.6112], ["F", "2i", 0.4575, 0.5132, 0.6898]], "relaxed_in": "r²SCAN+rVV10", "before_relaxation": {"source": "a guess, made by putting other elements into another crystal's structure, and relaxing or resizing it with learned potentials", "space_group": "P-1", "cell": {"a": 4.706, "b": 6.818, "c": 7.8, "alpha": 87.6, "beta": 81.8, "gamma": 77.94}, "sites": [["Zn", "1a", 0, 0, 0], ["As", "2i", 0.374, 0.2697, 0.2628], ["H", "2i", 0.0261, 0.3517, 0.8442], ["F", "2i", 0.1075, 0.3002, 0.436], ["F", "2i", 0.1264, 0.2138, 0.836], ["F", "2i", 0.1391, 0.4264, 0.132], ["F", "2i", 0.2312, 0.0675, 0.1878], ["F", "2i", 0.3635, 0.7753, 0.9339], ["F", "2i", 0.382, 0.8991, 0.6369], ["F", "2i", 0.4848, 0.5294, 0.6946]]}}, "values": {"formation_energy_eV_per_atom": -2.222, "energy_above_hull_meV_per_atom": 6, "cohesive_energy_eV_per_atom": 3.53, "band_gap_eV": 5.81, "gap_is_direct": false, "least_direct_gap_eV": 5.85, "density_g_per_cm3": 3.62, "volume_Å3_per_atom": 11.65, "magnetic_order": "none", "dimensions_of_bonding": 1, "is_polar": false, "nearest_neighbours_Å": {"H–F": 0.97, "As–F": 1.69, "Zn–F": 2.0}, "neighbours": {"Zn": "6 F (2 at 2.00, 2 at 2.04 and 2 at 2.08 Å) [ZnF₆ octahedron, angles 86 to 94°]", "As": "6 F at 1.69 to 1.82 Å [AsF₆ octahedron, angles 84 to 96°]", "H": "1 F at 0.97 Å, facing 1 F at 1.51 Å (F–H···F 175°)", "F1, F6 and F7": "1 As at 1.69 to 1.70 Å", "F2": "1 H at 0.97 Å and 1 Zn at 2.00 Å", "F3": "1 H at 1.51 Å (bonded to another atom) and 1 As at 1.77 Å", "F4 and F5": "1 As at 1.80 to 1.82 Å and 1 Zn at 2.04 to 2.08 Å (As–F–Zn 133 to 137°)"}, "lowest_mixture_of_other_formulas": [{"formula": "Zn(AsF6)2", "space_group": "P-1", "share_of_atoms": 0.789, "formation_energy_eV_per_atom": -2.375, "structure_is_by_analogy": true}, {"formula": "HF", "space_group": "Cmc2_1", "share_of_atoms": 0.21, "formation_energy_eV_per_atom": -1.678, "structure_is_from": "our own calculations"}], "energy_above_that_mixture_meV_per_atom": 6}, "notes_on_the_results": {"notes": ["DFT reaches this structure both by itself and after a learned potential has taken the relaxation's first steps. No distortion of lower symmetry was looked for, except any that an order of spins or orbitals brings, so the crystal may be unstable against one.", "Through its 6 F, Zn shares corners with 4 As. Through its 6 F, As shares corners with 2 Zn.", "The strongest bonds, judged by their lengths, form chains, and the shortest contact between those is H–F at 1.51 Å. Between atoms other than H it is F–F at 2.47 Å.", "The formation energy is relative to hcp Zn, grey As, H₂ molecules and F₂ molecules.", "No moments survive from a start with parallel spins.", "The band gap is indirect, from the zone-boundary point k = (0, 0, 0.5) to Γ. The least direct gap lies at Γ. Here k is in the reciprocal axes of the conventional cell."]}, "run_times": {"relaxation_and_ground_state": ["The learned potential PET-MAD, first guess at the structure, which DFT may not use (19 atoms): 13 s on 4 vCPUs (AMD EPYC).", "r²SCAN+rVV10 single point, 2 runs (19 atoms, 40 k-points, spin-polarised): 6 s each on 16 vCPUs.", "r²SCAN+rVV10 relaxation, 4 runs (19 atoms): from 4 s (32 k-points, 2 steps) to 26 s (40 k-points, 10 steps) on 16 vCPUs, summing to 53 s.", "r²SCAN+rVV10 single point with band energies, 3 runs (19 atoms, 40 k-points): from 10 s (bands at 29 k-points) to 11 s (bands at 152 k-points) on 16 vCPUs (Intel Xeon), summing to 31 s.", "Together these used 26 vCPU-minutes."]}}